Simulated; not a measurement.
{"formula": "Rb2Cd3Br8", "space_group": "C2/m", "property": "band gap", "method": {"name": "HSE06, without phonons or spin–orbit coupling, but for the values that name the coupling", "program": "dft"}, "notes": ["Coordinates of k are in the reciprocal axes of the conventional cell."], "structure": {"cell": {"a": 16.32, "b": 8.133, "c": 7.115, "beta": 107.29}, "sites": [["Rb", "4i", 0.2604, 0, 0.8304], ["Cd", "2a", 0, 0, 0], ["Cd", "4h", 0, 0.2592, 0.5], ["Br", "4i", 0.0997, 0, 0.4004], ["Br", "4i", 0.3903, 0, 0.5471], ["Br", "8j", 0.0963, 0.2378, 0.8916]], "relaxed_in": "r²SCAN+rVV10", "starting_structure": "a calculated one from the Alexandria database"}, "values": {"band_gap_eV": 4.14, "gap_type": "indirect", "valence_top_at": "zone-boundary point k = (0, 0, 0.5)", "conduction_bottom_at": "Γ", "least_direct_gap_eV": 4.18, "least_direct_gap_at": "Γ", "band_gap_with_spin_orbit_eV": 4.09}, "ground_state": {"method": "r²SCAN+rVV10", "program": "dft", "energy_above_hull_meV_per_atom": 44, "band_gap_eV": 3.48, "magnetic_order": "none"}, "notes_on_the_results": {"notes": ["The gap with spin–orbit coupling is HSE06's, less the 0.05 eV that the coupling takes from the gap in r²SCAN on this structure.", "In r²SCAN the coupling makes the gap direct."], "on_the_method": {"known_error": "In our tests on ten ionic halides to which it gave 4 to 6 eV, HSE06 was 1.1 to 2.6 eV narrower than the measured band gap."}}, "run_times": {"this_property": ["HSE06 single point with band energies (13 atoms, 15 k-points, bands at 6 k-points): 14 s on 16 vCPUs (AMD EPYC).", "r²SCAN single point, 2 runs (13 atoms): 14 s (24 k-points) and 27 s (84 k-points) on 4 vCPUs (Intel Xeon).", "r²SCAN single point with band energies, 2 runs (13 atoms, 24 k-points): 10 s (bands at 65 k-points) and 13 s (bands at 40 k-points) on 16 vCPUs.", "r²SCAN single point with band energies (13 atoms, 24 k-points, bands at 15 k-points): 19 s on 4 vCPUs (Intel Xeon).", "r²SCAN+SOC single point with band energies (13 atoms, 24 k-points, with a search for the band edges over many further k-points): 13 s on 16 vCPUs (AMD EPYC).", "Together these used 17 vCPU-minutes.", "Of these, the runs added for a study of the band edges with spin–orbit coupling (methods run: r²SCAN, r²SCAN+SOC) used 14 vCPU-minutes.", "A calculation may also rest on runs that weren't added for it."]}}